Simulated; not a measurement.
{"material": "amorphous Al₅₇Bi₄₃ oxide", "nominal_atomic_percent": {"Al": 22.8, "Bi": 17.2, "O": 60.0}, "how_its_cells_were_made": "The learned potential PET-MAD-S 1.6 cooled 6 melts of about 100 atoms (starting temperature 3400 to 4100 K) at 75 to 90 K/ps, with its pressure corrected to DFT's, to 45% of their starting temperature, and then to 300 K in a few ps. VASP, in r²SCAN+rVV10 without spin, then relaxed each glass's atoms and volume at 0 K. Springs kept the hot anions from pairing. So fast a quench leaves more disorder than a real glass has, and the composition may really crystallise or unmix.", "cell": "Number 6 of 6. One cell's values scatter about the glass's.", "atoms_in_the_cell": {"Al": 23, "Bi": 17, "O": 60}, "structure": {"method": "A learned potential's quench, last relaxed in r²SCAN+rVV10 by our DFT code.", "cubic_cell_side_angstrom": 11.128, "positions_angstrom": {"Al": [[5.93, 1.33, 8.28], [6.36, 9.89, 11.07], [7.63, 4.4, 10.9], [9.04, 3.17, 4.16], [2.13, 10.08, 1.03], [7.16, 7.57, 4.52], [0.88, 8.67, 9.69], [0.56, 9.21, 6.96], [10.01, 10.54, 0.37], [8.89, 9.01, 9.0], [1.44, 3.01, 11.05], [3.74, 4.84, 1.08], [5.65, 9.3, 8.22], [9.34, 7.32, 6.93], [2.09, 5.72, 9.6], [3.24, 7.4, 7.19], [7.45, 1.39, 10.85], [6.14, 2.6, 5.2], [9.62, 2.56, 1.07], [10.53, 0.72, 5.6], [0.84, 1.11, 2.35], [2.54, 7.58, 2.93], [1.21, 2.79, 8.05]], "Bi": [[8.93, 2.49, 7.64], [3.16, 0.38, 9.23], [7.67, 0.24, 2.95], [8.21, 7.87, 1.09], [4.24, 1.66, 1.56], [0.6, 5.96, 5.79], [4.33, 9.58, 4.97], [4.28, 7.61, 10.64], [10.23, 5.31, 9.49], [4.1, 3.93, 7.72], [0.64, 4.85, 2.64], [6.95, 4.85, 2.57], [7.62, 10.83, 6.32], [10.43, 8.98, 3.82], [4.06, 5.37, 4.4], [2.16, 1.95, 5.04], [6.84, 6.11, 7.98]], "O": [[0.39, 10.28, 5.59], [5.41, 10.97, 7.5], [9.3, 4.15, 0.45], [2.92, 3.25, 0.88], [4.69, 1.91, 9.36], [8.44, 7.73, 3.31], [0.5, 10.89, 1.22], [2.12, 8.88, 10.91], [0.29, 2.45, 1.24], [2.86, 2.31, 7.29], [0.24, 1.25, 3.97], [7.78, 4.53, 9.17], [10.13, 4.52, 3.92], [1.62, 7.76, 6.56], [1.9, 3.93, 4.14], [3.71, 5.39, 10.54], [6.36, 9.17, 4.67], [1.65, 1.98, 9.65], [3.19, 0.23, 0.31], [6.88, 5.82, 0.51], [10.15, 5.74, 7.24], [10.41, 9.38, 10.2], [6.46, 0.32, 0.7], [10.72, 3.29, 8.68], [2.01, 4.53, 8.2], [9.21, 1.06, 0.18], [4.96, 4.22, 2.23], [6.5, 2.25, 6.89], [2.49, 9.24, 2.47], [7.76, 7.16, 6.13], [10.08, 8.8, 7.62], [2.55, 1.13, 2.71], [7.0, 2.92, 0.38], [8.56, 7.19, 8.7], [9.14, 10.57, 4.57], [1.02, 6.8, 3.51], [10.32, 7.54, 5.42], [6.1, 6.28, 3.93], [0.69, 6.91, 9.52], [0.54, 1.95, 6.53], [7.45, 1.22, 9.13], [3.62, 7.72, 4.35], [3.09, 6.23, 1.93], [3.8, 5.87, 6.51], [5.06, 9.83, 9.87], [5.8, 7.61, 9.04], [9.19, 9.81, 1.75], [9.24, 2.03, 5.42], [4.47, 8.65, 6.93], [1.06, 4.67, 10.7], [7.36, 3.67, 4.52], [7.45, 9.41, 7.88], [6.07, 1.17, 4.17], [7.96, 9.55, 10.44], [4.63, 3.5, 5.45], [6.28, 8.66, 1.2], [9.5, 0.4, 7.25], [1.42, 9.71, 8.38], [3.1, 7.12, 8.89], [8.9, 2.18, 2.66]]}}, "density": {"method": "The volume that VASP's r²SCAN+rVV10 gave after the learned potential's quench.", "known_error": "It was 4% from the measured density (root mean square) in 45 oxide glasses and dense films.", "g_per_cm3": 6.19}, "thermal_conductivity": {"method": "Calculated by the harmonic theory of Allen and Feldman, in r²SCAN+rVV10 without spin, by our plane-wave PAW DFT code. That relaxed the cell's atoms again at its volume, to 0.003 eV/Å, and found its force constants by perturbation theory, at 500 eV and Γ. They were interpolated to 4×4×4 wavevectors, with the long-ranged forces of the Born charges. A mode's diffusivity sums its couplings to the others by the heat flux, and we gave that sum's delta function a Gaussian's standard deviation of 1.2 meV, which is four spacings of the lower half of the modes. The modes have Bose–Einstein statistics, and the structure is frozen at every temperature. Anharmonicity, the long free paths of sound waves, any electrons' heat and a film's interfaces are left out.", "known_error": "It usually reads low, and it failed its check on films. For about 55 bulk oxide glasses at room temperature, it gave a median 0.8 of the measured value, and 0.65 to 1.1 for eight in ten. About a quarter of those were measured as diffusivities, which we multiplied by our own heat capacities. For 19 oxide and nitride films the median was 0.8 too, but that range was 0.5 to 1.6, and it predicted the changes between one laboratory's films no better than assuming none. In–Zn and In–Ga–Zn oxides read 0.45 to 0.75, and no oxide of Hf or Zr could be checked. Other temperatures are nearly unchecked, and the cold values can be much lower still, as Si₃N₄'s was at 100 K.", "at_300_k_w_per_m_k": 0.684, "along_x_y_and_z_at_300_k_w_per_m_k": [0.63, 0.708, 0.716], "by_temperature_w_per_m_k": {"100 K": 0.312, "150 K": 0.452, "200 K": 0.555, "250 K": 0.63, "300 K": 0.684, "400 K": 0.753, "500 K": 0.792, "600 K": 0.816}}, "dielectric_response": {"method": "Perturbation theory in r²SCAN+rVV10 by our DFT code, on a shifted 2×2×2 mesh, with the ions' part from the harmonic modes at Γ. One soft mode can dominate that part in a cell.", "known_error": "These weren't themselves checked against measurements. In 356 oxide cells both constants were a median 2% above those of a method in VASP, whose static constant erred by about 25% against measured oxides. That one was 1.6 to 1.8 times too high for five of nine films with much La or Zr, and only 0.4 to 0.6 of the four highest measured constants, those of Nb₂O₅, SrTa₂O₆, LaLuO₃ and a bismuth borate.", "electronic_dielectric_constant": 4.04, "static_dielectric_constant": 17.0, "mean_born_charges_e": {"Al": 2.82, "Bi": 3.94, "O": -2.2}}, "run_times": ["r²SCAN+rVV10 relaxation, perturbation theory with a field and Allen–Feldman sums in our DFT code (100 atoms): 472 s on 16 vCPUs (AMD EPYC)."]}